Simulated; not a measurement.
{"formula": "Y2Ni4PdAs3", "space_group": "P-4m2", "property": "plasma frequency and Fermi velocity", "method": {"name": "r²SCAN", "program": "The DFT code and BoltzTraP2 26.3.1", "known_error": "In our tests on 28 metals, its plasma frequencies missed the measured ones by 13% in the median and were mostly too high, most of all in the magnets Fe and FeSn, at 1.7 and 2.6 times the measured."}, "notes": ["BoltzTraP2 interpolated the bands from 840 irreducible k-points. The sums over the Fermi surface are at 300 K, without spin–orbit coupling. The plasma frequency is Drude's, unscreened. All electrons are taken to have one mean free path λ, which isn't calculated. Correlations that make electrons heavier are left out."], "values": {"plasma_frequency_eV": 3.44, "rms_fermi_velocity_1e5_m_per_s": 3.68, "resistivity_times_mean_free_path_1e-16_ohm_m2": 16.3, "lowest_plasma_frequency_eV": 2.07, "highest_plasma_frequency_eV": 3.95, "resistivity_times_mean_free_path_along_best_axis_1e-16_ohm_m2": 12.5, "resistivity_times_mean_free_path_along_worst_axis_1e-16_ohm_m2": 41.0}, "structure": {"cell": {"a": 4.023, "c": 9.76}, "sites": [["Y", "2g", 0, 0.5, 0.2469], ["Ni", "1a", 0, 0, 0], ["Ni", "1b", 0.5, 0.5, 0], ["Ni", "2g", 0, 0.5, 0.6383], ["Pd", "1c", 0.5, 0.5, 0.5], ["As", "1d", 0, 0, 0.5], ["As", "2g", 0, 0.5, 0.87]], "relaxed_in": "r²SCAN", "starting_structure": "a calculated one from the Alexandria database"}, "ground_state": {"method": "r²SCAN", "program": "dft", "energy_above_hull_meV_per_atom": 60, "magnetic_order": "none"}, "notes_on_the_results": {"notes": ["The plasma frequency is 3.95 eV in the ab plane and 2.07 along c, with a root mean square of 3.44. On their own k-mesh, these sums have 0.53 states per eV and atom at the Fermi level.", "The resistivity times λ is 12.5 × 10⁻¹⁶ Ω m² in the ab plane and 41.0 along c, with a harmonic mean of 16.3."]}, "run_times": {"this_property": ["r²SCAN single point with band energies (10 atoms, 294 k-points, bands at 60 k-points): 30 s on 4 vCPUs (Intel Xeon).", "r²SCAN single point with band energies, 6 runs (10 atoms, 294 k-points): from 11 s (bands at 135 k-points) to 49 s (bands at 320 k-points) on 16 vCPUs (Intel Xeon), summing to 2.8 min.", "BoltzTraP2, band interpolation and Boltzmann transport, 4 runs (10 atoms, 8 bands): from 3 s (60 irreducible k-points) to 6 s (840 irreducible k-points) on 4 vCPUs (AMD EPYC), summing to 17 s.", "Together these used 48 vCPU-minutes."]}}